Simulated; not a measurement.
{"formula": "ErCl3", "space_group": "C2/m", "property": "phonon spectrum", "method": {"name": "harmonic phonons by finite displacements in r²SCAN+rVV10", "program": "Our DFT code for the forces and phonopy 4.13 for the dynamical matrices, with our own scripts for the force constants, their interpolation and the sums", "known_error": "In our tests of r²SCAN on insulators without moments, the highest optical frequency at Γ, without any longitudinal shift, was typically 1.3% from the measured one (91 crystals) and the entropy at 298 K 1.2% (62), with nine in ten within about 6 and 4%, but one soft polar mode was 30% too low. Those tests had phonopy's usual interpolation, and not this one, which hasn't been tested against measurement. It's least sure for the softest sound waves, which it can make too stiff or too soft, and so for the displacements, above all in layers, chains or molecules."}, "notes": ["The force constants are from frozen waves at 9 distinct wavevectors, on a superlattice that is at least 13 Å across.", "The LO–TO splitting is from Born charges and ε∞ found by perturbation theory in our DFT code with r²SCAN.", "The optical frequencies at Γ are without the shift of the longitudinal modes.", "The sums over the modes are given whether or not the crystal survives to each temperature, and leave out anharmonicity and thermal expansion.", "The sums also lack the part of the 4f electrons that are held in the core.", "An instability between the calculated wavevectors could be missed, as could a weak one to a uniform strain.", "The Debye temperature is that of a Debye spectrum with the same mean frequency, and can lie far from the usual one, which rests on the sound waves.", "Wavevectors q are in the reciprocal axes of the conventional cell. After ≡ comes the shortest equivalent one.", "Our tests of these vibrations against measurement had no crystal with a partly filled 4f shell in the core.", "The remaining notes are on the crystal's structure and ground state.", "A real form can lie above another if it is made at high pressure or temperature. DFT can also misrank two forms, as r²SCAN puts rutile above anatase, and hcp Co above bcc.", "Er is calculated as trivalent, with its 4f electrons held in the core, so their moment and levels are left out. Its PAW file is pslibrary's, regenerated with an added f projector that was set by agreement with VASP.", "The gap in r²SCAN+rVV10 is usually too narrow, but the 4f levels that are left out, above all Pr's and Tb's, can really lie inside a wide gap, and make the real one narrower still."], "values": {"has_imaginary_modes": false, "highest_frequency_cm-1": 285, "optical_frequencies_at_gamma_cm-1": [46, 67, 68, 72, 99, 105, 109, 114, 114, 209, 209, 214, 219, 219, 226, 227, 250, 258, 260, 265, 272], "highest_longitudinal_frequency_at_gamma_cm-1": 282, "frequencies_at_zone_boundary_cm-1": {"q = (1, 0, 0) ≡ (0, 1, 0)": [15, 32, 38, 62, 72, 72, 79, 82, 91, 96, 119, 126, 206, 217, 218, 219, 225, 235, 237, 260, 264, 266, 266, 281], "q = (0, 0, 1/2)": [21, 21, 40, 46, 66, 71, 76, 92, 108, 109, 114, 114, 208, 213, 214, 215, 219, 226, 227, 258, 260, 260, 272, 285], "q = (1/2, 1/2, 0)": [22, 32, 40, 68, 69, 78, 82, 84, 90, 92, 117, 121, 206, 215, 219, 219, 232, 232, 240, 256, 262, 265, 266, 277], "q = (1/2, 1/2, 1/2)": [26, 36, 38, 58, 65, 71, 83, 85, 86, 96, 121, 123, 207, 214, 217, 219, 226, 237, 247, 249, 263, 264, 266, 272], "q = (1, 0, 1/2) ≡ (0, 1, 1/2)": [30, 33, 41, 66, 67, 71, 83, 84, 90, 94, 117, 120, 209, 214, 219, 219, 232, 238, 242, 255, 256, 262, 264, 270]}, "dispersion_cm-1": {"(ζ, 0, 0)": {"ζ = 0": [0, 0, 0, 46, 68, 68, 73, 99, 109, 114, 114, 114, 209, 214, 219, 219, 224, 226, 245, 258, 260, 265, 272, 281], "ζ = 1/4*": [17, 18, 36, 46, 67, 72, 76, 94, 101, 109, 111, 120, 208, 214, 218, 219, 228, 229, 241, 257, 261, 264, 272, 279], "ζ = 1/2*": [30, 35, 43, 58, 68, 80, 80, 82, 92, 104, 105, 125, 208, 214, 218, 220, 233, 233, 237, 257, 261, 265, 270, 274], "ζ = 3/4*": [36, 37, 40, 64, 65, 72, 75, 83, 97, 99, 108, 128, 209, 215, 218, 219, 228, 236, 236, 260, 261, 266, 269, 273], "ζ = 1": [15, 32, 38, 62, 72, 72, 79, 82, 91, 96, 119, 126, 206, 217, 218, 219, 225, 235, 237, 260, 264, 266, 266, 281]}, "(0, ζ, 0)": {"ζ = 0": [0, 0, 0, 46, 67, 68, 73, 99, 105, 114, 114, 119, 209, 214, 219, 219, 223, 227, 250, 258, 260, 265, 272, 281], "ζ = 1/4*": [8, 10, 22, 45, 66, 70, 73, 98, 103, 111, 115, 121, 209, 214, 219, 219, 223, 227, 248, 258, 261, 264, 272, 281], "ζ = 1/2*": [15, 19, 43, 44, 64, 72, 73, 95, 99, 104, 117, 123, 208, 215, 218, 219, 224, 229, 245, 258, 263, 264, 270, 281], "ζ = 3/4*": [16, 27, 42, 61, 62, 73, 76, 89, 94, 98, 118, 125, 206, 216, 219, 219, 224, 232, 240, 259, 264, 265, 268, 281], "ζ = 1": [15, 32, 38, 62, 72, 72, 79, 82, 91, 96, 119, 126, 206, 217, 218, 219, 225, 235, 237, 260, 264, 266, 266, 281]}, "(0, 0, ζ)": {"ζ = 0": [0, 0, 0, 46, 68, 71, 73, 99, 105, 109, 114, 114, 209, 209, 214, 219, 219, 226, 227, 258, 260, 265, 272, 282], "ζ = 1/8*": [8, 8, 15, 46, 68, 69, 75, 97, 106, 109, 114, 114, 209, 209, 214, 218, 219, 227, 228, 259, 260, 264, 273, 282], "ζ = 1/4": [15, 15, 28, 46, 66, 69, 76, 95, 108, 108, 114, 114, 208, 210, 214, 217, 218, 226, 229, 259, 259, 261, 273, 283], "ζ = 3/8*": [19, 19, 37, 46, 66, 70, 76, 93, 108, 109, 114, 114, 208, 212, 214, 216, 218, 226, 228, 259, 260, 260, 272, 284], "ζ = 1/2": [21, 21, 40, 46, 66, 71, 76, 92, 108, 109, 114, 114, 208, 213, 214, 215, 219, 226, 227, 258, 260, 260, 272, 285]}}, "density_of_states": {"bin_width_cm-1": 20, "percent_of_modes": [1, 9, 6, 12, 10, 9, 3, 0, 0, 0, 17, 10, 7, 15, 0]}, "mean_frequency_cm-1": 157, "mean_frequency_by_element_cm-1": {"Er": 106, "Cl": 174}, "debye_temperature_of_the_mean_frequency_K": 301, "widest_gap_cm-1": 78, "branch_groups": [{"branches": 12, "range_cm-1": [0, 128], "kinetic_energy_percent": {"Cl": 61, "Er": 39}}, {"branches": 12, "range_cm-1": [206, 285], "kinetic_energy_percent": {"Cl": 89, "Er": 11}}], "zero_point_energy_meV_per_atom": 29.2, "vibrational_free_energy_meV_per_atom": {"50 K": 28, "100 K": 22, "200 K": -2, "298 K": -36, "600 K": -185, "1000 K": -441}, "vibrational_entropy_J_per_K_mol_atoms": {"50 K": 6.9, "100 K": 15.6, "200 K": 29.0, "298 K": 38.1, "600 K": 55.0, "1000 K": 67.6}, "isochoric_heat_capacity_J_per_K_mol_atoms": {"50 K": 9.2, "100 K": 16.3, "200 K": 21.9, "298 K": 23.5, "600 K": 24.6, "1000 K": 24.8}, "isochoric_specific_heat_at_298_K_J_per_g_K": 0.343, "mean_on_site_force_constant_N_per_m": {"Er": 177, "Cl": 77}, "rms_displacement_along_one_axis_at_298_K_Å": {"Er": 0.147, "Cl": 0.172}, "rms_displacement_along_one_axis_at_0_K_Å": {"Er": 0.042, "Cl": 0.064}, "rms_displacement_by_axis_at_298_K_Å": {"Er": {"a": 0.137, "b": 0.135, "c": 0.163}, "Cl": {"a": 0.175, "b": 0.173, "c": 0.167}}}, "measured": ["The measured standard entropy is 43.77 J/(K·mol of atoms) (quoted by Pan and Zhu, arXiv:2405.03515, 2024).", "A measured entropy includes any share of the spins and of the conduction electrons, and what expansion adds, which a value at a fixed volume leaves out.", "Measured: heat capacity 23.811 cal/(mol K) (298 K).", "Measured: heat capacity 100 J/(mol K) (298 K).", "Measured: standard entropy 175.1 J/(mol K) (298.15 K, quoted from Konings and Kovács's 2003 assessment).", "Measured: standard entropy 175.1 J/(mol K), or 43.775 J/(K·mol of atoms) (monoclinic, AlCl3 type, 298 K).", "Measured: standard entropy 175.1 J/(mol K), or 43.77 J/(K·mol of atoms) (298.15 K, quoted from Konings and Kovács's 2003 assessment)."], "structure": {"cell": {"a": 6.743, "b": 11.64, "c": 6.32, "beta": 110.66}, "sites": [["Er", "4g", 0, 0.1663, 0], ["Cl", "4i", 0.2205, 0, 0.2508], ["Cl", "8j", 0.2414, 0.1779, 0.7561]], "relaxed_in": "r²SCAN+rVV10", "starting_structure": "a measured one from the Crystallography Open Database"}, "ground_state": {"method": "r²SCAN+rVV10", "program": "our DFT code", "energy_above_hull_meV_per_atom": 12, "magnetic_order_without_4f_moments": "none"}, "notes_on_the_results": {"notes": ["For the interpolation, each force constant, apart from the dipoles' part, which is summed by Ewald's method, is shared among its pair's periodic images, with weights that fall as the seventh power of their distance, and the shares are then adjusted to meet Born and Huang's conditions of rotational invariance and zero stress. That leaves the modes at the superlattice's own wavevectors as they were calculated.", "The zone's boundary is listed only where a wave doubles the cell. The softest mode there has 54% of its kinetic energy on Er and 46% on Cl. Cl moves furthest.", "The dispersion's lines are in the reciprocal axes of the conventional cell, and run from Γ up to the wave that doubles the primitive cell. A point with * is interpolated, which is least sure for the lowest branches, and can make a real mode imaginary, or an imaginary one real. At ζ = 0 the longitudinal modes have their shift for that direction.", "The remaining notes are on the crystal's structure and ground state.", "The crystal lies 12 meV per atom above another structure of this formula, one built by analogy with a form of DyCl₃, in space group Cmcm."]}, "run_times": {"this_property": ["Our DFT code, r²SCAN+rVV10 single point, 60 runs: from 11 s (8 atoms, 48 k-points) to 33 s (16 atoms, 24 k-points) on 4 vCPUs (AMD EPYC), summing to 24 min.", "Our DFT code, r²SCAN+rVV10 single point, 26 runs (32 atoms, 12 k-points): 16 to 27 s each on 16 vCPUs (AMD EPYC), summing to 8.1 min.", "Our DFT code, r²SCAN DFPT permittivity and Born charges with their ground state (8 atoms, 36 k-points, 48-point k-mesh for the field's response in a reduced basis, 192-point k-mesh for the sum of the electric susceptibility): 60 s on 16 vCPUs (AMD EPYC).", "phonopy, phonon spectrum and thermal properties from given force constants (8 atoms): 3 s on 4 vCPUs (AMD EPYC).", "phonopy, phonon spectrum and thermal properties from given force constants (8 atoms): 11 s on 1 vCPU (Intel Xeon).", "phonopy, phonon density of states from given force constants (8 atoms): 4 s on 1 vCPU (Intel Xeon).", "phonopy, phonon dispersion from given force constants (8 atoms): 1 s on 1 vCPU (Intel Xeon).", "Together these used 4.0 vCPU-hours."]}}